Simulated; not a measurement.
{"formula": "C4H4Br2O4", "space_group": "P2_1/c", "property": "refractive index and optical absorption", "method": {"name": "r²SCAN+rVV10 by independent particles, moved to HSE06's gap, without excitons, local fields, phonons or spin–orbit coupling", "program": "dft", "known_error": "In our tests on three crystals of molecules or rare-gas atoms the refractive index was 6 to 9% too high, partly because their relaxed cells are denser than the measured ones."}, "notes": ["Local fields, which are strong in a molecule or a molecular ion, would lower the index most along its bonds, and can halve the birefringence, though they hardly changed a carbonate's.", "The onsets rest on HSE06's gap, which is too narrow in such crystals, and leave out excitons, which lower a real edge and so take back much of that error, or reverse it. In our two tests, that gap lay 0.3 and 0.4 eV above the measured edge of absorption.", "The remaining notes are on the crystal's structure and ground state.", "In a crystal of molecules, the gap in r²SCAN+rVV10 was typically 35 to 45% narrower than by G₀W₀ in our tests."], "values": {"refractive_index_at_long_wavelengths": 1.7, "electronic_permittivity": 2.89, "refractive_index_at_589_nm": 1.72, "refractive_index_at_589_nm_by_polarisation": {"along b": 1.65, "at 3° from c": 1.72, "nearly perpendicular to the bc plane": 1.8}, "birefringence_at_long_wavelengths": 0.141, "birefringence_at_589_nm": 0.152, "abbe_number": 42, "onset_of_direct_absorption_at_1_per_μm_eV": 5.26, "onset_above_band_gap_eV": 0.29, "onset_of_direct_absorption_at_10_per_μm_eV": 5.52, "direct_absorption_at_589_nm_per_μm": 0, "efficiency_of_an_ideal_solar_cell_0.5_μm_thick_by_direct_absorption_percent": 0.0}, "structure": {"cell": {"a": 12.589, "b": 5.967, "c": 10.054, "beta": 112.01}, "sites": [["C", "4e", 0.1407, 0.1344, 0.3138], ["C", "4e", 0.1473, 0.6308, 0.5792], ["C", "4e", 0.252, 0.0256, 0.323], ["C", "4e", 0.2543, 0.5108, 0.6755], ["H", "4e", 0.0429, 0.168, 0.4186], ["H", "4e", 0.0559, 0.6811, 0.3818], ["H", "4e", 0.2652, 0.1444, 0.1252], ["H", "4e", 0.2661, 0.6281, 0.8855], ["O", "4e", 0.0806, 0.2396, 0.2078], ["O", "4e", 0.0868, 0.734, 0.6287], ["O", "4e", 0.1182, 0.0997, 0.429], ["O", "4e", 0.129, 0.607, 0.4431], ["Br", "4e", 0.3747, 0.2298, 0.4343], ["Br", "4e", 0.3841, 0.701, 0.6858]], "relaxed_in": "r²SCAN+rVV10", "starting_structure": "a measured one from the Crystallography Open Database"}, "ground_state": {"method": "r²SCAN+rVV10", "program": "dft", "energy_above_hull_meV_per_atom": 145, "magnetic_order": "none"}, "notes_on_the_results": {"notes": ["Every transition is moved up by 1.05 eV, which makes the least direct gap 4.98 eV, as in HSE06. That is also its band gap, to within 0.02 eV.", "The transition across r²SCAN+rVV10's least direct gap, at Γ, is weak: its Kane energy 2|p|²/m is 0.02 eV, as a mean over polarisations. The first transition at that point whose mean Kane energy is 1 eV or more lies 2.24 eV higher.", "Some polarisation reaches 1 per μm at 5.19 eV, and at 5.37 eV all of them do, a spread of 0.18 eV. The first polarisation lies at 34° from a and the last along b, 90° apart.", "Up to 12 eV, the mean ε₂, smoothed by 0.1 eV, has 5 peaks, of which the lowest in energy and the most prominent are 0.94 at 6.2 eV, 3.6 at 8.3 eV, 2.7 at 9.5 eV and 3.2 at 10.6 eV.", "The remaining notes are on the crystal's structure and ground state.", "Its volume ends 6% smaller than in the measured structure from which it began. The calculation leaves out thermal and zero-point expansion.", "Another structure of this formula, a measured one (COD 2207889) in space group C2/c, lies 12 meV per atom below the crystal."]}, "run_times": {"this_property": ["HSE06 single point with band energies (56 atoms, 12 k-points, bands at 7 k-points): 43 s on 32 vCPUs (Intel Xeon).", "r²SCAN+rVV10 single point with independent-particle optics (56 atoms, 32 k-points, 16-point k-mesh for the optics, 271 bands, k·p interpolation between the k-points): 63 s on 16 vCPUs (Intel Xeon).", "r²SCAN+rVV10 single point with independent-particle optics (56 atoms, 32 k-points, 1 k-point for the optics, 92 empty bands): 44 s on 16 vCPUs (Intel Xeon).", "Together these used 51 vCPU-minutes."]}}